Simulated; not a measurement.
{"formula": "Zn2Se3O8", "space_group": "C2/c", "property": "band gap under pressure", "method": {"name": "r²SCAN, from cells of slightly less and more volume with the shape and atoms relaxed, at 0 K", "program": "dft", "known_error": "In our tests of r²SCAN on nine mostly stiff crystals without moments, the gap's dE/d ln V was on average 1.0 eV from the measured one and its dE/dP 7 meV per GPa, though a soft crystal's error per GPa can be many times that."}, "notes": ["The remaining notes are on the crystal's structure and ground state.", "The gap in r²SCAN is typically 20 to 30% too narrow, by our tests."], "caution": "Some of these results are doubtful; see the notes after them.", "structure": {"cell": {"a": 12.922, "b": 5.161, "c": 11.621, "beta": 101.7}, "sites": [["Zn", "8f", 0.2303, 0.176, 0.3526], ["Se", "4e", 0, 0.9059, 0.25], ["Se", "8f", 0.1448, 0.1531, 0.0674], ["O", "8f", 0.0763, 0.1039, 0.3457], ["O", "8f", 0.1091, 0.1157, 0.6403], ["O", "8f", 0.2016, 0.3413, 0.1858], ["O", "8f", 0.2463, 0.4943, 0.4604]], "relaxed_in": "r²SCAN", "starting_structure": "a guess, made by putting other elements into another crystal's structure, and relaxing or resizing it with learned potentials"}, "values": {"gap_slope_with_pressure_meV_per_GPa": -49.1, "gap_slope_with_log_volume_eV": 1.83, "least_direct_gap_slope_with_log_volume_eV": 0.99, "hydrostatic_bulk_modulus_GPa": 37.4}, "ground_state": {"method": "r²SCAN", "program": "dft", "energy_above_hull_meV_per_atom": 16, "band_gap_eV": 4.26, "magnetic_order": "none"}, "notes_on_the_results": {"notes": ["With 2% less and more volume (steps of 0.02 in ln V), and the shape and atoms relaxed, the pressure changes by +0.83 and −0.67 GPa, which is a bulk modulus of 37.4 GPa. Each 1% of volume changes a by 0.67%, b by 0.08% and c by 0.27%, and the angles too.", "The r²SCAN gap changes by −40 meV when squeezed and by +33 meV when stretched, so dE/d ln V is 1.83 eV and dE/dP is −49.1 meV per GPa.", "The least direct gap changes by −16 meV when squeezed and by +24 meV when stretched, so its dE/d ln V is 0.99 eV and its dE/dP is −26.6 meV per GPa.", "In this method a strain lowers the structure's energy, so it is mechanically unstable, and these results are for it with its symmetry kept.", "A slope of under 1 eV in the volume is within the method's error, so even its sign is unsure."]}, "run_times": {"this_property": ["r²SCAN relaxation in a fixed cell, 9 runs (26 atoms, 98 k-points): from 23 s (5 steps) to 47 s (6 steps) on 16 vCPUs (AMD EPYC), summing to 5.0 min.", "r²SCAN single point with band energies, 3 runs (26 atoms): from 12 s (24 k-points, bands at 30 k-points) to 16 s (30 k-points, bands at 44 k-points) on 16 vCPUs (AMD EPYC), summing to 41 s.", "Together these used 91 vCPU-minutes."]}}